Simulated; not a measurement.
{"material": "amorphous WO₃", "defect": "P in place of W", "method": "These results are calculated by density functional theory, in the hybrid HSE06 unless a key names another functional. The film is modelled by 6 periodic cells, with no surface, which were chosen from 7 for a low energy and a wide gap. First the learned potential PET-MAD-S 1.6 quenched them from the melt at about 70 K/ps, with springs to keep hot anions from pairing. r²SCAN then aged each by keeping whichever of over 100 local disturbances lowered it, and r²SCAN+rVV10 relaxed it to zero stress. Plain r²SCAN then relaxed its atoms once more. Each site is a random W atom of a cell. The film only relaxes about the defect, and isn't melted or annealed with it, so an impurity that was there during growth may be bonded otherwise. Our plane-wave PAW DFT code relaxed each charge at fixed volume and spin, first in r²SCAN (500 eV) from distorted starts and from the neighbouring charges' structures, and then in HSE06 (450 eV) from the best of those, at Γ. Spin–orbit coupling and zero-point motion are left out. Charged cells have Kumagai and Oba's correction, and vertical levels that of Gake et al., both in our own code, with the film's dielectric constants from perturbation theory in r²SCAN, at Γ in one to three of its cells.", "known_error": "In our tests, mostly on vacancies, H and main-group guests in oxides and nitrides, a site's thermodynamic level in HSE06 moved by 0.05 eV in VASP at the same structures (root mean square), by 0.2 in a cell four times as large, and by 0.2 with 60% more starts, which moved a mean of six sites by 0.1. Most hardly moved, and a few by 1 eV or more. Those starts moved HSE06's vertical levels by 0.4 eV, and formation energies in both HSE06 and r²SCAN by 0.2, apart from two sites in Si₃N₄. Where we compared them, HSE06's gaps of such cells lay from about 1.5 eV under measured ones (SiO₂ and AlN) to about 1 over (Nb₂O₅), so whether a level near an edge is in a real film's gap isn't settled.", "check_against_measurements": "In HSE06, eleven vertical levels in amorphous oxides were 0.9 eV from measured absorption, photoemission and detrapping energies (root mean square), which misses our bar of 0.6, though an absorption also has the attraction that these leave out. The error in a change was 1.2 eV, against 2.1 for predicting none. HSE06's thermodynamic levels in two silicate glasses failed against redox potentials in melts: under 80% of pairs were in order, and changes were worse than predicting none. A melt compensates each charge and these cells don't, and the errors follow the defect's charge, by about 1 eV for each unit.", "definitions": "A level is the Fermi level at which two relaxed charges are equal in energy, whatever barrier lies between them. A vertical level keeps the atoms of its first charge, and has no attraction between electron and hole. Each method's edges are its own highest filled and lowest empty levels of the same cell with nothing added. They can be tail states, and they and the film's own traps can lie on the miscoordinated atoms that a fast quench leaves. U is the level at which a charge gains an electron less that at which it loses one. It is given only at sites where every carrier is on or beside the defect, and the spin on the P changes in both steps with no bond between anions made or broken, so its mean needn't be the difference of the mean levels. A carrier counts as spread if under about half of it lies in a sphere of 15 atoms' volume. So small a cell can't hold a shallow, hydrogen-like state. A state with no unpaired electron is spin-restricted. Each method has its own state of each charge, which is the lowest that it found, except that one with a spread carrier has to be 0.7 eV lower to count, and one with a carrier trapped elsewhere 0.5 eV. Charges that weren't tried can be lower, as the film itself can trap further carriers. A bond is any contact within 0.45 Å of the covalent radii's sum that no third atom bridges at over 80°. Formation energies have the Fermi level at the method's own valence edge, and exchange atoms with black P and bcc W. They leave out what the glass itself gained, where undoing the defect shows a gain. If the P held all the change, its formal valence would be the charge plus 6. An atom's spin or share is that in its Voronoi cell.", "charges_tried": ["0", "−1", "−2", "−3"], "site": "5 of 6", "place_angstrom": [3.67, 4.66, 5.5], "bonds_of_the_W_that_was_there_in_r2scan": "O at 1.77, O at 1.81, O at 1.84, O at 1.91, O at 1.93 Å", "the_host_cells_atoms_by_number_of_bonds_in_r2scan": {"O": {"1": 19, "2": 59, "3": 2, "4": 1}, "W": {"4": 2, "5": 11, "6": 14}}, "structure_before_relaxing_made_from_the_r2scan_host": {"lattice_angstrom": [[13.374, -1.443, -0.63], [-1.447, 11.248, -0.849], [-0.595, -0.816, 14.211]], "positions_angstrom": {"O1": [7.93, -0.95, 10.58], "O2": [1.66, 8.28, 4.82], "O3": [2.89, 4.2, 7.18], "O4": [11.06, 7.32, 10.98], "O5": [3.67, 4.47, -1.03], "O6": [5.8, 1.0, 13.65], "O7": [8.21, 0.71, 8.37], "O8": [-0.3, 8.32, -0.33], "O9": [2.09, 5.77, 5.51], "O10": [-0.54, 13.14, 4.36], "O11": [12.19, 4.43, -0.32], "O12": [3.42, 1.21, 6.12], "O13": [3.46, 5.69, 9.43], "O14": [5.84, 3.75, 13.63], "O15": [7.84, 7.04, 8.69], "O16": [6.9, 5.35, 4.56], "O17": [5.08, 8.54, 5.08], "O18": [1.64, 6.69, -0.65], "O19": [-0.4, 6.8, 5.9], "O20": [3.27, 6.13, 12.15], "O21": [5.88, 5.68, 10.24], "O22": [7.92, 1.1, 1.67], "O23": [0.51, 3.39, 12.7], "O24": [0.62, 9.84, 10.34], "O25": [-3.66, 6.85, 10.05], "O26": [6.2, 7.37, 2.68], "O27": [7.21, 4.53, 8.21], "O28": [2.78, 0.08, 9.19], "O29": [3.03, 1.44, 2.77], "O30": [1.18, 8.39, 12.4], "O31": [1.45, 4.8, 10.67], "O32": [3.33, 8.43, 0.15], "O33": [3.04, 2.9, 9.39], "O34": [4.44, 5.93, 4.45], "O35": [-1.07, 6.34, 11.54], "O36": [5.82, 9.74, 0.2], "O37": [1.35, 10.52, 0.43], "O38": [5.23, 7.59, 11.85], "O39": [3.17, 3.33, 4.43], "O40": [10.3, -0.29, 13.79], "O41": [6.89, 9.04, 7.17], "O42": [3.28, 7.71, 6.97], "O43": [6.28, 10.46, 12.46], "O44": [9.88, 5.69, 12.91], "O45": [1.31, 8.28, 1.88], "O46": [0.8, 8.83, 7.28], "O47": [7.24, 1.49, 10.84], "O48": [0.71, 10.76, 3.5], "O49": [3.08, -0.27, 13.44], "O50": [-1.12, 8.32, 9.1], "O51": [8.71, 9.03, 11.07], "O52": [9.65, 8.48, 6.99], "O53": [9.69, 0.83, 11.44], "O54": [10.35, 3.34, 11.51], "O55": [5.14, 7.86, 8.94], "O56": [5.92, 6.74, 6.68], "O57": [3.69, 9.47, 12.51], "O58": [5.3, 1.23, 9.15], "O59": [9.88, 8.29, 13.41], "O60": [4.44, -0.23, 11.14], "O61": [8.25, 2.56, 13.21], "O62": [5.25, 0.45, 1.33], "O63": [0.55, 3.44, 8.47], "O64": [4.39, 2.77, 0.71], "O65": [1.24, 6.07, 7.99], "O66": [1.91, 1.93, 0.27], "O67": [0.2, -0.36, 9.06], "O68": [4.63, 2.32, 11.52], "O69": [2.16, 1.4, 11.48], "O70": [-0.5, 0.79, 12.27], "O71": [8.54, 5.88, 6.47], "O72": [5.73, 7.0, 0.08], "O73": [8.07, 6.54, 11.33], "O74": [2.95, 8.22, 10.38], "O75": [3.34, 9.81, 3.1], "O76": [7.71, 7.84, 4.97], "O77": [8.01, 3.16, 5.9], "O78": [7.95, 3.98, 10.74], "O79": [5.28, 4.11, 6.17], "O80": [11.86, 4.17, 8.28], "O81": [4.6, 10.06, 7.61], "W82": [8.65, 2.47, 11.57], "W83": [4.74, 2.51, 13.33], "W84": [8.14, 7.74, 6.88], "W85": [-2.12, 6.05, 13.2], "W86": [4.94, 8.34, 6.91], "W87": [11.49, 5.44, 9.33], "W88": [2.47, 1.43, 4.72], "W89": [1.18, 7.13, 6.41], "W90": [7.0, 0.33, 0.49], "W91": [0.9, 1.63, 12.73], "W92": [4.37, 6.98, 10.23], "W93": [9.6, 7.51, 11.92], "W94": [9.35, -0.67, 12.45], "W95": [2.31, 9.73, 11.35], "W96": [3.53, 1.15, 1.07], "W97": [1.75, 9.27, 3.33], "W98": [6.15, 7.06, 4.34], "W99": [7.21, 4.58, 6.31], "W100": [3.75, 1.37, 10.01], "W101": [1.88, 4.44, 8.73], "W102": [7.6, 5.56, 9.77], "W103": [1.95, 4.88, 12.42], "W104": [5.0, 8.32, -0.67], "W105": [-0.01, 9.82, 8.62], "W106": [1.42, 8.78, -0.11], "W107": [7.07, 0.12, 9.47], "P108": [3.67, 4.66, 5.5]}}, "gap_in_hse06_ev": 3.59, "gap_in_r2scan_ev": 2.62, "levels": [{"charges": "0/−1", "above_valence_edge_in_hse06_ev": 0.96, "below_conduction_edge_in_hse06_ev": 2.63, "above_valence_edge_in_r2scan_ev": 0.28, "notes_on_hse06": ["Here the spin changes on the atoms beside the P, and hardly on the P itself."]}, {"charges": "−1/−2", "above_valence_edge_in_hse06_ev": 3.1, "below_conduction_edge_in_hse06_ev": 0.49, "above_valence_edge_in_r2scan_ev": 2.4, "notes_on_hse06": ["Here a carrier lies mainly on the film's atoms beyond the defect's first neighbours at charge −2, in a trap that the film has anyway or that the defect made."]}, {"charges": "−2/−3", "above_valence_edge_in_hse06_ev": 3.7, "below_conduction_edge_in_hse06_ev": -0.11, "above_valence_edge_in_r2scan_ev": 2.84, "notes_on_hse06": ["Here it lies above the conduction edge, so charge −3 is at best metastable.", "Here a carrier lies mainly on the film's atoms beyond the defect's first neighbours at charge −2 and −3, in a trap that the film has anyway or that the defect made."]}], "vertical_levels": [{"from_charge": "0", "to_charge": "−1", "above_valence_edge_in_hse06_ev": 3.45, "below_conduction_edge_in_hse06_ev": 0.14}], "states_in_hse06": [{"charge": "0", "unpaired_electrons": 1, "carriers": "on or beside the defect", "lowest_of_the_charges_tried_at_fermi_levels": "below 0.96 eV", "formation_energy_in_r2scan_ev": 2.18, "bonds_of_the_added_P": "O at 1.52, O at 1.53, O at 1.54, O at 1.54 Å", "atoms_with_most_spin": [{"atom": "O12", "spin": 0.88, "from_the_added_atom_angstrom": 3.2, "bonds": "W at 1.88 Å"}, {"atom": "O48", "spin": 0.13, "from_the_added_atom_angstrom": 5.1, "bonds": "W at 1.80, W at 2.17 Å"}], "other_minima": [{"uncorrected_energy_over_this_in_hse06_ev": -0.33, "unpaired_electrons": 1, "carriers": "some trapped elsewhere in the film"}, {"uncorrected_energy_over_this_in_hse06_ev": 0.54, "unpaired_electrons": 1}], "unpaired_electrons_tried_in_either_method": [1], "starts": {"HSE06": 5, "r²SCAN": 14}, "largest_force_ev_per_angstrom": 0.017, "relaxed_positions_of_atoms_that_moved_over_0.15_angstrom": {"O1": [7.95, -0.76, 10.77], "O2": [2.02, 8.2, 4.84], "O3": [3.04, 3.85, 7.22], "O4": [10.57, 8.3, 12.75], "O5": [3.41, 4.26, -1.04], "O6": [5.78, 1.19, 13.79], "O7": [8.18, 0.86, 8.54], "O8": [-0.18, 8.27, -0.17], "O9": [2.71, 5.57, 5.47], "O10": [-0.21, 12.43, 4.33], "O12": [4.05, 1.17, 6.05], "O13": [3.62, 5.6, 9.34], "O14": [5.5, 3.92, 13.57], "O15": [8.03, 7.15, 8.49], "O16": [6.46, 6.07, 4.24], "O17": [5.03, 9.09, 5.27], "O18": [1.73, 6.69, -0.83], "O19": [0.08, 6.47, 5.51], "O20": [3.4, 5.7, 11.89], "O21": [6.16, 5.77, 10.18], "O22": [7.75, 1.37, 1.92], "O23": [0.39, 3.36, 12.46], "O24": [0.74, 9.59, 10.27], "O25": [-3.54, 6.78, 9.55], "O26": [6.54, 8.35, 2.55], "O27": [7.13, 4.83, 7.83], "O28": [2.82, -0.11, 9.13], "O31": [1.4, 4.76, 10.5], "O32": [3.52, 8.42, -0.07], "O33": [2.91, 2.74, 9.44], "O34": [4.13, 7.54, 3.46], "O35": [-1.31, 6.72, 11.63], "O36": [5.94, 9.99, 0.33], "O38": [5.23, 7.47, 11.96], "O39": [3.21, 3.14, 4.83], "O40": [10.42, -0.2, 13.85], "O41": [6.88, 9.26, 7.36], "O42": [3.35, 7.82, 7.05], "O43": [6.31, 10.8, 12.71], "O44": [9.83, 5.79, 13.2], "O45": [1.88, 8.26, 1.83], "O46": [0.8, 8.52, 7.18], "O47": [7.11, 1.65, 10.95], "O48": [1.66, 10.56, 3.72], "O50": [-0.9, 7.97, 9.05], "O51": [8.33, 9.03, 11.34], "O52": [9.62, 8.81, 6.82], "O53": [9.57, 1.06, 11.67], "O54": [10.29, 3.59, 11.53], "O56": [5.93, 7.05, 6.61], "O57": [3.82, 9.59, 12.53], "O59": [8.02, 7.84, 13.81], "O61": [8.03, 3.18, 12.98], "O63": [0.55, 3.37, 8.27], "O64": [4.24, 2.77, 0.73], "O65": [1.46, 5.88, 7.8], "O66": [1.81, 1.89, 0.16], "O67": [0.24, -0.73, 9.13], "O68": [4.46, 2.22, 11.58], "O69": [2.0, 1.2, 11.43], "O70": [-0.67, 0.79, 12.2], "O71": [8.35, 6.26, 6.05], "O72": [5.93, 7.2, 0.29], "O73": [8.58, 6.42, 10.98], "O74": [3.07, 8.08, 10.53], "O75": [3.94, 10.05, 2.71], "O76": [7.58, 8.44, 4.94], "O77": [7.6, 3.73, 5.33], "O78": [8.11, 3.88, 10.15], "O79": [4.99, 4.55, 5.89], "O80": [12.09, 3.74, 8.57], "O81": [4.57, 10.18, 7.87], "W82": [8.58, 2.68, 11.48], "W83": [4.59, 2.54, 13.35], "W84": [8.11, 8.08, 6.74], "W85": [-2.21, 6.19, 13.33], "W86": [4.95, 8.55, 7.02], "W87": [11.58, 5.21, 9.23], "W88": [2.81, 1.08, 4.63], "W89": [1.51, 7.04, 6.18], "W90": [6.94, 0.55, 0.71], "W91": [0.75, 1.61, 12.62], "W92": [4.54, 6.77, 10.24], "W93": [9.05, 7.58, 12.47], "W94": [9.3, -0.52, 12.63], "W95": [2.45, 9.57, 11.38], "W96": [3.41, 1.15, 0.95], "W97": [2.88, 8.83, 3.23], "W98": [6.07, 7.83, 4.07], "W99": [6.9, 5.1, 5.98], "W102": [7.85, 5.63, 9.45], "W103": [1.94, 4.78, 12.28], "W104": [5.27, 8.5, -0.52], "W105": [0.17, 9.6, 8.56], "W107": [7.07, 0.25, 9.64], "P108": [3.49, 4.28, 5.82]}}, {"charge": "−1", "unpaired_electrons": 0, "lowest_of_the_charges_tried_at_fermi_levels": "above 0.96 eV and below 3.10 eV", "formation_energy_in_r2scan_ev": 2.46, "correction_included_in_hse06_ev": 0.16, "bonds_of_the_added_P": "O at 1.52, O at 1.53, O at 1.54, O at 1.54 Å", "other_minima": [{"uncorrected_energy_over_this_in_hse06_ev": 0.05, "unpaired_electrons": 0}], "unpaired_electrons_tried_in_either_method": [0], "starts": {"HSE06": 3, "r²SCAN": 13}, "largest_force_ev_per_angstrom": 0.032, "relaxed_positions_of_atoms_that_moved_over_0.15_angstrom": {"O1": [7.94, -0.7, 10.66], "O2": [1.76, 8.02, 4.68], "O3": [3.13, 3.93, 7.29], "O4": [10.64, 8.32, 12.63], "O5": [3.46, 4.27, -0.97], "O7": [8.22, 0.97, 8.48], "O9": [2.68, 5.59, 5.51], "O10": [0.33, 12.3, 5.12], "O11": [11.98, 4.49, -0.36], "O12": [4.48, 1.19, 6.15], "O13": [3.75, 5.59, 9.52], "O14": [5.58, 3.76, 13.76], "O15": [8.15, 7.24, 8.23], "O16": [6.39, 6.08, 4.08], "O17": [5.07, 9.29, 5.11], "O19": [0.0, 6.37, 5.79], "O20": [3.34, 5.92, 12.34], "O21": [6.29, 6.04, 9.94], "O22": [7.77, 1.06, 1.84], "O24": [0.73, 9.59, 10.23], "O25": [-3.48, 6.76, 9.37], "O26": [6.39, 8.28, 2.38], "O27": [7.19, 4.91, 7.66], "O29": [3.09, 1.34, 2.92], "O32": [3.39, 8.4, 0.0], "O33": [2.96, 2.81, 9.51], "O34": [4.03, 7.62, 3.59], "O35": [-1.34, 6.81, 11.58], "O38": [5.29, 7.43, 11.8], "O39": [3.18, 3.19, 4.88], "O40": [10.32, -0.12, 13.83], "O41": [6.92, 9.35, 7.17], "O42": [3.35, 7.98, 6.84], "O43": [6.25, 10.68, 12.58], "O44": [9.75, 5.83, 13.07], "O45": [1.71, 8.3, 1.84], "O46": [0.83, 8.62, 7.12], "O47": [7.1, 1.72, 10.86], "O48": [1.91, 10.49, 3.79], "O50": [-0.87, 8.02, 8.98], "O51": [8.45, 9.17, 11.17], "O52": [9.62, 8.93, 6.49], "O53": [9.52, 1.14, 11.63], "O54": [10.29, 3.62, 11.39], "O55": [5.14, 8.01, 8.81], "O56": [5.91, 7.17, 6.38], "O59": [8.04, 7.91, 13.59], "O61": [8.02, 3.34, 12.85], "O63": [0.65, 3.53, 8.37], "O64": [4.27, 2.7, 0.81], "O65": [1.63, 6.01, 7.93], "O67": [0.23, -0.72, 9.03], "O68": [4.48, 2.21, 11.64], "O69": [2.02, 1.25, 11.49], "O71": [8.34, 6.33, 5.83], "O73": [8.75, 6.55, 10.75], "O74": [3.04, 8.09, 10.44], "O75": [3.95, 9.88, 2.35], "O76": [7.53, 8.5, 4.72], "O77": [7.59, 3.78, 5.16], "O78": [8.08, 4.01, 10.06], "O79": [5.0, 4.61, 5.84], "O80": [12.2, 3.78, 8.57], "O81": [4.6, 10.31, 7.71], "W82": [8.55, 2.8, 11.36], "W83": [4.61, 2.44, 13.44], "W84": [8.12, 8.18, 6.49], "W85": [-2.27, 6.24, 13.25], "W86": [4.96, 8.7, 6.82], "W87": [11.61, 5.25, 9.16], "W88": [3.19, 1.13, 5.05], "W89": [1.49, 7.06, 6.15], "W92": [4.5, 7.05, 10.11], "W93": [9.1, 7.67, 12.28], "W94": [9.28, -0.45, 12.55], "W96": [3.41, 1.1, 1.19], "W97": [2.79, 8.96, 3.15], "W98": [5.96, 7.84, 3.93], "W99": [6.91, 5.17, 5.82], "W102": [7.9, 5.76, 9.26], "W105": [0.18, 9.66, 8.49], "W107": [7.08, 0.34, 9.54], "P108": [3.5, 4.33, 5.84]}}, {"charge": "−2", "unpaired_electrons": 1, "carriers": "some trapped elsewhere in the film", "lowest_of_the_charges_tried_at_fermi_levels": "above 3.10 eV", "formation_energy_in_r2scan_ev": 4.86, "correction_included_in_hse06_ev": 0.25, "bonds_of_the_added_P": "O at 1.52, O at 1.53, O at 1.54, O at 1.54 Å", "atoms_with_most_spin": [{"atom": "W96", "spin": 0.54, "from_the_added_atom_angstrom": 5.7, "bonds": "O at 1.78, O at 1.93, O at 1.93, O at 1.99, O at 1.99, O at 2.07 Å"}, {"atom": "W106", "spin": 0.1, "from_the_added_atom_angstrom": 7.6, "bonds": "O at 1.79, O at 1.80, O at 1.82, O at 1.98, O at 2.00, O at 2.13 Å"}], "unpaired_electrons_tried_in_either_method": [1], "starts": {"HSE06": 5, "r²SCAN": 22}, "largest_force_ev_per_angstrom": 0.027, "relaxed_positions_of_atoms_that_moved_over_0.15_angstrom": {"O1": [7.96, -0.67, 10.63], "O2": [1.75, 8.02, 4.7], "O3": [3.15, 3.93, 7.29], "O4": [10.65, 8.32, 12.62], "O7": [8.2, 0.99, 8.43], "O9": [2.67, 5.58, 5.52], "O10": [0.34, 12.32, 5.14], "O11": [11.93, 4.47, -0.37], "O12": [4.51, 1.18, 6.1], "O13": [3.77, 5.58, 9.52], "O14": [5.63, 3.72, 13.88], "O15": [8.16, 7.24, 8.21], "O16": [6.38, 6.08, 4.07], "O17": [5.07, 9.29, 5.11], "O19": [-0.01, 6.37, 5.82], "O21": [6.3, 6.02, 9.91], "O22": [7.81, 1.04, 1.84], "O24": [0.69, 9.59, 10.26], "O25": [-3.46, 6.79, 9.36], "O26": [6.36, 8.29, 2.37], "O27": [7.19, 4.91, 7.63], "O29": [3.08, 1.33, 2.94], "O33": [2.96, 2.81, 9.52], "O34": [4.02, 7.62, 3.6], "O35": [-1.33, 6.8, 11.58], "O38": [5.31, 7.45, 11.76], "O39": [3.16, 3.19, 4.88], "O40": [10.32, -0.13, 13.85], "O41": [6.93, 9.35, 7.15], "O42": [3.36, 7.97, 6.84], "O43": [6.26, 10.66, 12.56], "O44": [9.74, 5.83, 13.05], "O45": [1.7, 8.27, 1.86], "O46": [0.85, 8.63, 7.14], "O47": [7.12, 1.75, 10.83], "O48": [1.86, 10.48, 3.8], "O50": [-0.84, 7.98, 8.98], "O51": [8.44, 9.16, 11.18], "O52": [9.63, 8.92, 6.46], "O53": [9.51, 1.16, 11.65], "O54": [10.31, 3.64, 11.37], "O55": [5.16, 8.01, 8.8], "O56": [5.92, 7.17, 6.37], "O58": [5.21, 1.32, 9.25], "O59": [8.06, 7.91, 13.61], "O61": [8.02, 3.38, 12.83], "O63": [0.66, 3.53, 8.36], "O65": [1.65, 6.02, 7.94], "O67": [0.21, -0.76, 9.06], "O68": [4.47, 2.19, 11.66], "O69": [2.0, 1.24, 11.51], "O70": [-0.68, 0.88, 12.31], "O71": [8.34, 6.33, 5.79], "O73": [8.74, 6.56, 10.74], "O75": [3.92, 9.89, 2.37], "O76": [7.53, 8.5, 4.7], "O77": [7.58, 3.78, 5.13], "O78": [8.1, 4.01, 10.02], "O79": [4.99, 4.62, 5.82], "O80": [12.18, 3.75, 8.58], "O81": [4.61, 10.31, 7.7], "W82": [8.57, 2.82, 11.35], "W83": [4.65, 2.43, 13.5], "W84": [8.12, 8.17, 6.47], "W85": [-2.26, 6.25, 13.26], "W86": [4.97, 8.69, 6.83], "W87": [11.63, 5.23, 9.16], "W88": [3.19, 1.12, 5.04], "W89": [1.48, 7.07, 6.17], "W90": [6.91, 0.33, 0.62], "W92": [4.49, 7.07, 10.11], "W93": [9.1, 7.67, 12.28], "W94": [9.28, -0.45, 12.56], "W96": [3.39, 1.08, 1.21], "W97": [2.77, 8.94, 3.16], "W98": [5.94, 7.84, 3.92], "W99": [6.91, 5.17, 5.81], "W102": [7.9, 5.77, 9.25], "W105": [0.19, 9.68, 8.51], "W107": [7.08, 0.36, 9.52], "P108": [3.5, 4.33, 5.84]}}, {"charge": "−3", "unpaired_electrons": 2, "carriers": "some trapped elsewhere in the film", "formation_energy_in_r2scan_ev": 7.7, "correction_included_in_hse06_ev": 0.5, "bonds_of_the_added_P": "O at 1.53, O at 1.53, O at 1.53, O at 1.54 Å", "atoms_with_most_spin": [{"atom": "W101", "spin": 0.58, "from_the_added_atom_angstrom": 3.3, "bonds": "O at 1.67, O at 1.93, O at 1.97, O at 1.99, O at 2.07, O at 2.24 Å"}, {"atom": "W96", "spin": 0.52, "from_the_added_atom_angstrom": 5.6, "bonds": "O at 1.77, O at 1.93, O at 1.94, O at 1.97, O at 1.99, O at 2.06 Å"}, {"atom": "W106", "spin": 0.12, "from_the_added_atom_angstrom": 7.6, "bonds": "O at 1.79, O at 1.81, O at 1.83, O at 1.98, O at 2.00, O at 2.10 Å"}, {"atom": "W89", "spin": 0.1, "from_the_added_atom_angstrom": 3.4, "bonds": "O at 1.69, O at 1.87, O at 1.87, O at 1.98, O at 2.05, O at 2.21 Å"}], "other_minima": [{"uncorrected_energy_over_this_in_hse06_ev": 0.05, "unpaired_electrons": 2}, {"uncorrected_energy_over_this_in_hse06_ev": 0.07, "unpaired_electrons": 0}], "unpaired_electrons_tried_in_either_method": [0, 2], "starts": {"HSE06": 4, "r²SCAN": 37}, "largest_force_ev_per_angstrom": 0.031, "relaxed_positions_of_atoms_that_moved_over_0.15_angstrom": {"O1": [7.97, -0.66, 10.64], "O2": [1.94, 8.12, 4.8], "O3": [3.14, 3.9, 7.21], "O4": [10.64, 8.3, 12.58], "O7": [8.2, 0.99, 8.43], "O9": [2.7, 5.58, 5.41], "O10": [0.15, 12.38, 5.02], "O11": [11.92, 4.48, -0.35], "O12": [4.32, 1.09, 6.15], "O13": [3.74, 5.6, 9.51], "O14": [5.63, 3.72, 13.9], "O15": [8.13, 7.22, 8.2], "O16": [6.38, 6.09, 4.06], "O17": [5.04, 9.22, 5.13], "O19": [0.02, 6.44, 5.69], "O20": [3.31, 6.09, 12.29], "O21": [6.28, 5.97, 9.91], "O22": [7.8, 1.05, 1.84], "O24": [0.71, 9.58, 10.26], "O25": [-3.46, 6.81, 9.37], "O26": [6.4, 8.31, 2.36], "O27": [7.19, 4.88, 7.62], "O29": [3.04, 1.35, 2.9], "O33": [2.98, 2.82, 9.52], "O34": [4.04, 7.6, 3.48], "O35": [-1.33, 6.81, 11.59], "O38": [5.32, 7.44, 11.78], "O39": [3.19, 3.17, 4.81], "O40": [10.31, -0.15, 13.85], "O41": [6.94, 9.34, 7.17], "O42": [3.38, 7.95, 6.94], "O43": [6.25, 10.66, 12.56], "O44": [9.73, 5.83, 13.05], "O45": [1.68, 8.27, 1.87], "O46": [0.82, 8.66, 7.13], "O47": [7.14, 1.75, 10.84], "O48": [1.67, 10.48, 3.73], "O50": [-0.83, 8.0, 8.99], "O51": [8.42, 9.16, 11.17], "O52": [9.62, 8.9, 6.43], "O53": [9.52, 1.16, 11.67], "O54": [10.32, 3.64, 11.38], "O55": [5.2, 8.01, 8.85], "O56": [5.92, 7.13, 6.42], "O59": [8.06, 7.9, 13.6], "O61": [8.02, 3.4, 12.82], "O64": [4.24, 2.74, 0.75], "O65": [1.63, 6.02, 7.82], "O67": [0.2, -0.75, 9.03], "O68": [4.5, 2.19, 11.65], "O69": [2.01, 1.26, 11.51], "O70": [-0.68, 0.9, 12.27], "O71": [8.33, 6.32, 5.79], "O73": [8.71, 6.55, 10.74], "O75": [3.88, 9.98, 2.57], "O76": [7.49, 8.49, 4.71], "O77": [7.58, 3.78, 5.11], "O78": [8.12, 3.99, 10.0], "O79": [5.0, 4.6, 5.78], "O80": [12.16, 3.76, 8.57], "O81": [4.63, 10.3, 7.72], "W82": [8.58, 2.82, 11.35], "W83": [4.64, 2.43, 13.49], "W84": [8.11, 8.16, 6.45], "W85": [-2.26, 6.26, 13.28], "W86": [4.98, 8.66, 6.86], "W87": [11.63, 5.24, 9.17], "W88": [3.06, 1.1, 5.01], "W89": [1.5, 7.02, 6.24], "W90": [6.89, 0.32, 0.63], "W92": [4.48, 7.06, 10.13], "W93": [9.09, 7.66, 12.27], "W94": [9.27, -0.45, 12.56], "W96": [3.37, 1.07, 1.19], "W97": [2.69, 8.94, 3.22], "W98": [5.9, 7.83, 3.88], "W99": [6.89, 5.15, 5.79], "W102": [7.89, 5.75, 9.24], "W105": [0.2, 9.69, 8.49], "W107": [7.08, 0.35, 9.52], "P108": [3.49, 4.32, 5.78]}}]}